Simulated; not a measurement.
{"formula": "Ti5Si3", "space_group": "P6_3/mcm", "property": "dilute substitutional solute", "of": {"solute": "Al"}, "method": {"name": "r²SCAN supercell, relaxed in a fixed cell and corrected for its strain", "program": "dft", "known_error": "In pure non-magnetic metals, plain r²SCAN missed 22 measured heats of solution by 0.13 eV on average and up to 0.5, 32 changes of volume by 0.6 Å³ and up to 3.8, with transition metals' the worst, and 18 bindings with a vacancy by 0.07 eV and up to 0.2, and all three heats at saturation were 0.3 to 0.7 eV too high; no compound was checked."}, "notes": ["One atom of Al took the place of one of Si or Ti in a supercell of 96 atoms that repeats every 10.2 Å, and the atoms were relaxed in the fixed cell. Each of three unlike sites was calculated.", "No site between the atoms was calculated. Each relaxation kept its starting symmetry, so a lower form with less would have been missed. Zero-point motion and the entropy of vibrations are left out.", "An element's sites are numbered in the order in which the structure lists them."], "structure": {"cell": {"a": 7.445, "c": 5.112}, "sites": [["Ti", "4d", "1/3", "2/3", 0], ["Ti", "6g", 0.2506, 0, 0.25], ["Si", "6g", 0.6081, 0, 0.25]], "relaxed_in": "r²SCAN", "starting_structure": "a measured one from the Crystallography Open Database"}, "values": {"replaces": "Si", "heat_of_solution_from_its_element_eV": -0.76, "chemical_potential_of_the_replaced_atom_for_that_heat_from_its_element_eV": -2.13, "heat_of_solution_at_saturation_eV": 0.21, "change_of_volume_Å3_per_solute_atom": 3.9}, "ground_state": {"method": "r²SCAN", "program": "dft", "energy_above_hull_meV_per_atom": 0, "magnetic_order": "none"}, "notes_on_the_results": {"notes": ["Its heat of solution on Si is −0.76 eV, counted from fcc Al (space group Fm-3m), so dissolving it gives off heat. That is for the growth of the host that favours the solute most, with a chemical potential, counted from the element at 0 K, of −2.13 eV for Si, in equilibrium with solid Ti₂Si (structure by analogy). It would be 0.52 eV on Ti1 and 0.63 eV on Ti2, in the growth that favours each. At saturation the heat on Si is 0.21 eV, with chemical potentials, counted from the elements at 0 K, of −0.74 eV for Al and −1.89 eV for Si, in equilibrium with solid Ti₃Al from the Materials Project and solid TiAl from the Materials Project. The higher that is, the less dissolves.", "Relaxing moves the nearest atoms: 9 Ti by 0.05 Å outwards on average; 2 Si by 0.06 Å inwards on average. By the cell's stress and the host's bulk modulus, each atom of Al would swell the crystal by 3.9 Å³, or 26% of a mean atom's volume. The Al has next to no moment."]}, "run_times": {"this_property": ["Choice of a supercell: 2 s on 16 vCPUs (Intel Xeon).", "r²SCAN single point, 8 runs: from 11 s (16 atoms, 900 k-points) to 6.0 min (96 atoms, 3×3×3 k-mesh, spin-polarised) on 16 vCPUs (AMD EPYC), summing to 23 min.", "r²SCAN single point (96 atoms, 150 k-points, spin-polarised): 24 min on 32 vCPUs (Intel Xeon).", "r²SCAN relaxation in a fixed cell, 7 runs (96 atoms, 3×3×3 k-mesh): from 97 s (4 steps) to 6.8 min (spin-polarised, 4 steps) on 16 vCPUs (AMD EPYC), summing to 19 min.", "Together these used 24 vCPU-hours.", "Its runs, timed or not, include those on the perfect crystal, but not any shared ones behind its elements' energies and its competing phases."]}}